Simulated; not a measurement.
{"material": "amorphous Ti₀.₆Y₀.₄O₁.₈ on GaN", "family": "amorphous insulators on GaN and silicon carbide", "design": {"channel": "GaN", "host": "Ti", "guest": "Y", "share": 0.4, "nitrogen": 0}, "what": "one periodic stack of amorphous Ti₀.₆Y₀.₄O₁.₈ and GaN(0001), with two interfaces", "formula": "Ga120Ti24Y16H18N120O81", "method": "Quenched from the melt with the learned potential PET-MAD, and partly relaxed in r²SCAN with the channel's inner planes held. The barriers use this stack's line-up, HSE06 edges for the channel, and dielectric-dependent PBE0 edges for the vibrating glass. The channel is two mirrored halves, whose backs are capped with hydrogen and face each other across a gap.", "check_against_measurements": {"summary": "Barriers for holes were compared with 18 photoemission values from three groups, mostly of simple oxides on GaN. A change of insulator within one group's values was 0.63 eV off, against 1.03 eV for predicting no change, but among the metal oxides alone it was hardly better than predicting no change. Barriers for electrons failed the same check (1.6 eV off, no better than no change), and oxynitrides, the interface's own dipole and the other properties are unchecked.", "properties": {"barrier for holes": {"bar": "missed, with an error in a change of 0.63 eV, where 0.5 was allowed and predicting no change gives 1.03", "least_change_taken_as_resolved": "0.65 eV"}}, "failed": {"barrier for electrons": "an error in a change of 1.63 eV, against a bar of 0.50 and 1.60 for predicting no change"}}, "known_limit": "Against 12 measured cases on GaN and SiC, ten of this method's conduction edges were within about 0.8 eV, as often high as low. MgO's was about 3 eV too low, and that of an oxide of Al and Ti 1.5 eV too high. So a change in the barrier for electrons between insulators was no better than predicting none.", "caveats": ["By our own rule, a cell is partly crystallised if its cations' strongest Bragg peak is over half a perfect crystal's. Glassy ones have 0.15 to 0.4 of it, and some lie between.", "The hybrid's gaps of these glasses can miss those of real films by about 2 eV either way. Silica's is 9.9 eV against a measured 8.9 (Afanas'ev and Stesmans, 2000), and MgO's barriers on GaN are 2.3 eV for holes and 0.1 for electrons, against a measured 1.2 and 2.8 (Supardan and colleagues, 2019)."], "against_photoemission": "This very pair wasn't compared. In the check's TiO₂ on GaN, the insulator's conduction edge over the channel's valence edge is 0.53 eV above one group's measured value, and the barrier for holes is 0.34 eV above one group's measured value. This design may miss by another amount.", "quench_ps": 13.8, "partly_crystallised": false, "strongest_bragg_peak_of_the_cations": 0.219, "barriers_ev": {"electrons": 0.737, "holes": 1.193}, "r2scan_gap_at_one_k_point_ev": 2.387, "largest_force_left_ev_angstrom": 0.096, "structure_from_learned_potential": {"lattice_angstrom": [[9.567, 5.524, 0.0], [-9.567, 5.524, 0.0], [0.0, 0.0, 46.206]], "sites_fractional": [["Ga", 0.9979, 0.4993, 0.6065], ["Ga", 0.1704, 0.8355, 0.6088], ["Ga", 0.9943, 0.9946, 0.608], ["Ga", 0.1633, 0.3332, 0.6078], ["Ga", 0.3301, 0.6611, 0.608], ["Ga", 0.3323, 0.166, 0.6067], ["Ga", 0.5031, 0.4986, 0.6089], ["Ga", 0.6652, 0.8324, 0.6074], ["Ga", 0.4973, 0.9932, 0.6049], ["Ga", 0.6647, 0.334, 0.6058], ["Ga", 0.8328, 0.6672, 0.6076], ["Ga", 0.8337, 0.1664, 0.6045], ["N", 0.1667, 0.6678, 0.5941], ["N", 0.333, 0.9999, 0.5929], ["N", 0.1618, 0.165, 0.5944], ["N", 0.3332, 0.4967, 0.5944], ["N", 0.4962, 0.8248, 0.5929], ["N", 0.4973, 0.3313, 0.5927], ["N", 0.6659, 0.6655, 0.5934], ["N", 0.831, 0.9971, 0.5925], ["N", 0.6638, 0.1648, 0.5926], ["N", 0.8336, 0.5016, 0.5933], ["N", 0.0025, 0.8322, 0.5942], ["N", 0.0015, 0.3357, 0.5924], ["Ga", 0.1672, 0.6675, 0.5516], ["Ga", 0.3328, 0.9999, 0.5509], ["Ga", 0.1656, 0.1664, 0.5516], ["Ga", 0.3338, 0.4996, 0.5518], ["Ga", 0.4997, 0.8315, 0.5509], ["Ga", 0.4994, 0.3333, 0.5509], ["Ga", 0.6663, 0.6663, 0.5514], ["Ga", 0.833, 0.9989, 0.5508], ["Ga", 0.6662, 0.1666, 0.5507], ["Ga", 0.8336, 0.5007, 0.551], ["Ga", 0.0007, 0.8332, 0.5517], ["Ga", 0.0009, 0.334, 0.5506], ["N", 0.0, 0.5, 0.5372], ["N", 0.1667, 0.8333, 0.5372], ["N", 0.0, 0.0, 0.5372], ["N", 0.1667, 0.3333, 0.5372], ["N", 0.3333, 0.6667, 0.5372], ["N", 0.3333, 0.1667, 0.5372], ["N", 0.5, 0.5, 0.5372], ["N", 0.6667, 0.8333, 0.5372], ["N", 0.5, 0.0, 0.5372], ["N", 0.6667, 0.3333, 0.5372], ["N", 0.8333, 0.6667, 0.5372], ["N", 0.8333, 0.1667, 0.5372], ["Ga", 0.0, 0.5, 0.4948], ["Ga", 0.1667, 0.8333, 0.4948], ["Ga", 0.0, 0.0, 0.4948], ["Ga", 0.1667, 0.3333, 0.4948], ["Ga", 0.3333, 0.6667, 0.4948], ["Ga", 0.3333, 0.1667, 0.4948], ["Ga", 0.5, 0.5, 0.4948], ["Ga", 0.6667, 0.8333, 0.4948], ["Ga", 0.5, 0.0, 0.4948], ["Ga", 0.6667, 0.3333, 0.4948], ["Ga", 0.8333, 0.6667, 0.4948], ["Ga", 0.8333, 0.1667, 0.4948], ["N", 0.1667, 0.6667, 0.481], ["N", 0.3333, 1.0, 0.481], ["N", 0.1667, 0.1667, 0.481], ["N", 0.3333, 0.5, 0.481], ["N", 0.5, 0.8333, 0.481], ["N", 0.5, 0.3333, 0.481], ["N", 0.6667, 0.6667, 0.481], ["N", 0.8333, 1.0, 0.481], ["N", 0.6667, 0.1667, 0.481], ["N", 0.8333, 0.5, 0.481], ["N", 0.0, 0.8333, 0.481], ["N", 1.0, 0.3333, 0.481], ["Ga", 0.1667, 0.6667, 0.4386], ["Ga", 0.3333, 1.0, 0.4386], ["Ga", 0.1667, 0.1667, 0.4386], ["Ga", 0.3333, 0.5, 0.4386], ["Ga", 0.5, 0.8333, 0.4386], ["Ga", 0.5, 0.3333, 0.4386], ["Ga", 0.6667, 0.6667, 0.4386], ["Ga", 0.8333, 1.0, 0.4386], ["Ga", 0.6667, 0.1667, 0.4386], ["Ga", 0.8333, 0.5, 0.4386], ["Ga", 0.0, 0.8333, 0.4386], ["Ga", 1.0, 0.3333, 0.4386], ["N", 0.0, 0.5, 0.4247], ["N", 0.1667, 0.8333, 0.4247], ["N", 0.0, 0.0, 0.4247], ["N", 0.1667, 0.3333, 0.4247], ["N", 0.3333, 0.6667, 0.4247], ["N", 0.3333, 0.1667, 0.4247], ["N", 0.5, 0.5, 0.4247], ["N", 0.6667, 0.8333, 0.4247], ["N", 0.5, 0.0, 0.4247], ["N", 0.6667, 0.3333, 0.4247], ["N", 0.8333, 0.6667, 0.4247], ["N", 0.8333, 0.1667, 0.4247], ["Ga", 0.0, 0.5, 0.3824], ["Ga", 0.1667, 0.8333, 0.3824], ["Ga", 0.0, 0.0, 0.3824], ["Ga", 0.1667, 0.3333, 0.3824], ["Ga", 0.3333, 0.6667, 0.3824], ["Ga", 0.3333, 0.1667, 0.3824], ["Ga", 0.5, 0.5, 0.3824], ["Ga", 0.6667, 0.8333, 0.3824], ["Ga", 0.5, 0.0, 0.3824], ["Ga", 0.6667, 0.3333, 0.3824], ["Ga", 0.8333, 0.6667, 0.3824], ["Ga", 0.8333, 0.1667, 0.3824], ["N", 0.1667, 0.6667, 0.3685], ["N", 0.3333, 1.0, 0.3685], ["N", 0.1667, 0.1667, 0.3685], ["N", 0.3333, 0.5, 0.3685], ["N", 0.5, 0.8333, 0.3685], ["N", 0.5, 0.3333, 0.3685], ["N", 0.6667, 0.6667, 0.3685], ["N", 0.8333, 1.0, 0.3685], ["N", 0.6667, 0.1667, 0.3685], ["N", 0.8333, 0.5, 0.3685], ["N", 0.0, 0.8333, 0.3685], ["N", 1.0, 0.3333, 0.3685], ["H", 0.3333, 1.0, 0.3465], ["H", 0.1667, 0.1667, 0.3465], ["H", 0.3333, 0.5, 0.3465], ["H", 0.5, 0.8333, 0.3465], ["H", 0.6667, 0.6667, 0.3465], ["H", 0.6667, 0.1667, 0.3465], ["H", 0.8333, 0.5, 0.3465], ["H", 0.0, 0.8333, 0.3465], ["H", 1.0, 0.3333, 0.3465], ["Ga", 0.0041, 0.5023, 0.0072], ["Ga", 0.1706, 0.8353, 0.9977], ["Ga", 0.0024, 0.0033, 0.0028], ["Ga", 0.1738, 0.3373, 0.9986], ["Ga", 0.3451, 0.6746, 0.998], ["Ga", 0.3354, 0.1709, 0.9959], ["Ga", 0.5089, 0.5051, 0.9976], ["Ga", 0.673, 0.8395, 0.0013], ["Ga", 0.5072, 0.0045, 0.0007], ["Ga", 0.6673, 0.3333, 0.9998], ["Ga", 0.8374, 0.6702, 0.0017], ["Ga", 0.8388, 0.1707, 0.9999], ["N", 0.1737, 0.6697, 0.0129], ["N", 0.3364, 0.0036, 0.0119], ["N", 0.1725, 0.1698, 0.0135], ["N", 0.3428, 0.508, 0.0126], ["N", 0.5052, 0.838, 0.0147], ["N", 0.5012, 0.3351, 0.0129], ["N", 0.6707, 0.6709, 0.0139], ["N", 0.8363, 0.0052, 0.0157], ["N", 0.6735, 0.1722, 0.0141], ["N", 0.8353, 0.5001, 0.0144], ["N", 0.0058, 0.8347, 0.0144], ["N", 0.0065, 0.3367, 0.0141], ["Ga", 0.1701, 0.6695, 0.0563], ["Ga", 0.3336, 0.0014, 0.0549], ["Ga", 0.1688, 0.1677, 0.0557], ["Ga", 0.3353, 0.5016, 0.055], ["Ga", 0.5006, 0.8338, 0.0563], ["Ga", 0.499, 0.3332, 0.0552], ["Ga", 0.666, 0.6667, 0.0561], ["Ga", 0.8333, 0.0004, 0.0569], ["Ga", 0.6677, 0.1674, 0.0562], ["Ga", 0.8318, 0.4994, 0.0571], ["Ga", 0.0013, 0.8336, 0.0563], ["Ga", 0.001, 0.3317, 0.0568], ["N", 0.0, 0.5, 0.0701], ["N", 0.1667, 0.8333, 0.0701], ["N", 0.0, 0.0, 0.0701], ["N", 0.1667, 0.3333, 0.0701], ["N", 0.3333, 0.6667, 0.0701], ["N", 0.3333, 0.1667, 0.0701], ["N", 0.5, 0.5, 0.0701], ["N", 0.6667, 0.8333, 0.0701], ["N", 0.5, 0.0, 0.0701], ["N", 0.6667, 0.3333, 0.0701], ["N", 0.8333, 0.6667, 0.0701], ["N", 0.8333, 0.1667, 0.0701], ["Ga", 0.0, 0.5, 0.1124], ["Ga", 0.1667, 0.8333, 0.1124], ["Ga", 0.0, 0.0, 0.1124], ["Ga", 0.1667, 0.3333, 0.1124], ["Ga", 0.3333, 0.6667, 0.1124], ["Ga", 0.3333, 0.1667, 0.1124], ["Ga", 0.5, 0.5, 0.1124], ["Ga", 0.6667, 0.8333, 0.1124], ["Ga", 0.5, 0.0, 0.1124], ["Ga", 0.6667, 0.3333, 0.1124], ["Ga", 0.8333, 0.6667, 0.1124], ["Ga", 0.8333, 0.1667, 0.1124], ["N", 0.1667, 0.6667, 0.1263], ["N", 0.3333, 1.0, 0.1263], ["N", 0.1667, 0.1667, 0.1263], ["N", 0.3333, 0.5, 0.1263], ["N", 0.5, 0.8333, 0.1263], ["N", 0.5, 0.3333, 0.1263], ["N", 0.6667, 0.6667, 0.1263], ["N", 0.8333, 1.0, 0.1263], ["N", 0.6667, 0.1667, 0.1263], ["N", 0.8333, 0.5, 0.1263], ["N", 0.0, 0.8333, 0.1263], ["N", 1.0, 0.3333, 0.1263], ["Ga", 0.1667, 0.6667, 0.1686], ["Ga", 0.3333, 1.0, 0.1686], ["Ga", 0.1667, 0.1667, 0.1686], ["Ga", 0.3333, 0.5, 0.1686], ["Ga", 0.5, 0.8333, 0.1686], ["Ga", 0.5, 0.3333, 0.1686], ["Ga", 0.6667, 0.6667, 0.1686], ["Ga", 0.8333, 1.0, 0.1686], ["Ga", 0.6667, 0.1667, 0.1686], ["Ga", 0.8333, 0.5, 0.1686], ["Ga", 0.0, 0.8333, 0.1686], ["Ga", 1.0, 0.3333, 0.1686], ["N", 0.0, 0.5, 0.1825], ["N", 0.1667, 0.8333, 0.1825], ["N", 0.0, 0.0, 0.1825], ["N", 0.1667, 0.3333, 0.1825], ["N", 0.3333, 0.6667, 0.1825], ["N", 0.3333, 0.1667, 0.1825], ["N", 0.5, 0.5, 0.1825], ["N", 0.6667, 0.8333, 0.1825], ["N", 0.5, 0.0, 0.1825], ["N", 0.6667, 0.3333, 0.1825], ["N", 0.8333, 0.6667, 0.1825], ["N", 0.8333, 0.1667, 0.1825], ["Ga", 0.0, 0.5, 0.2248], ["Ga", 0.1667, 0.8333, 0.2248], ["Ga", 0.0, 0.0, 0.2248], ["Ga", 0.1667, 0.3333, 0.2248], ["Ga", 0.3333, 0.6667, 0.2248], ["Ga", 0.3333, 0.1667, 0.2248], ["Ga", 0.5, 0.5, 0.2248], ["Ga", 0.6667, 0.8333, 0.2248], ["Ga", 0.5, 0.0, 0.2248], ["Ga", 0.6667, 0.3333, 0.2248], ["Ga", 0.8333, 0.6667, 0.2248], ["Ga", 0.8333, 0.1667, 0.2248], ["N", 0.1667, 0.6667, 0.2387], ["N", 0.3333, 1.0, 0.2387], ["N", 0.1667, 0.1667, 0.2387], ["N", 0.3333, 0.5, 0.2387], ["N", 0.5, 0.8333, 0.2387], ["N", 0.5, 0.3333, 0.2387], ["N", 0.6667, 0.6667, 0.2387], ["N", 0.8333, 1.0, 0.2387], ["N", 0.6667, 0.1667, 0.2387], ["N", 0.8333, 0.5, 0.2387], ["N", 0.0, 0.8333, 0.2387], ["N", 1.0, 0.3333, 0.2387], ["H", 0.3333, 1.0, 0.2608], ["H", 0.1667, 0.1667, 0.2608], ["H", 0.3333, 0.5, 0.2608], ["H", 0.5, 0.8333, 0.2608], ["H", 0.6667, 0.6667, 0.2608], ["H", 0.6667, 0.1667, 0.2608], ["H", 0.8333, 0.5, 0.2608], ["H", 0.0, 0.8333, 0.2608], ["H", 1.0, 0.3333, 0.2608], ["Y", 0.6951, 0.4883, 0.6789], ["O", 0.5326, 0.0462, 0.7532], ["O", 0.5611, 0.3738, 0.909], ["O", 0.6727, 0.3384, 0.6452], ["Y", 0.6555, 0.1568, 0.6648], ["O", 0.7986, 0.1035, 0.7475], ["O", 0.4033, 0.1254, 0.8677], ["O", 0.8709, 0.1759, 0.9608], ["O", 0.6329, 0.676, 0.8028], ["O", 0.7907, 0.662, 0.9065], ["O", 0.1514, 0.811, 0.9585], ["Ti", 0.1393, 0.4991, 0.6689], ["O", 0.8316, 0.6496, 0.9622], ["O", 0.2506, 0.5174, 0.9112], ["Y", 0.4347, 0.9366, 0.8641], ["O", 0.9234, 0.8373, 0.7991], ["Ti", 0.049, 0.6961, 0.7199], ["O", 0.5044, 0.366, 0.8306], ["Ti", 0.1999, 0.5205, 0.7323], ["O", 0.2829, 0.7113, 0.8766], ["O", 0.6951, 0.2851, 0.706], ["O", 0.9119, 0.9625, 0.9116], ["O", 0.982, 0.7851, 0.7492], ["Ti", 0.9141, 0.0086, 0.8112], ["O", 0.0655, 0.5731, 0.7482], ["Ti", 0.3711, 0.5973, 0.8834], ["O", 0.7668, 0.019, 0.8044], ["O", 0.9667, 0.9725, 0.6476], ["O", 0.1165, 0.8759, 0.7025], ["O", 0.6837, 0.5514, 0.7549], ["Ti", 0.8067, 0.7281, 0.7666], ["O", 0.4, 0.041, 0.6916], ["Ti", 0.4254, 0.1662, 0.8296], ["O", 0.7714, 0.0998, 0.6959], ["Y", 0.1481, 0.8545, 0.7925], ["Ti", 0.4308, 0.8546, 0.7544], ["O", 0.5105, 0.7226, 0.9071], ["O", 0.2927, 0.4736, 0.7046], ["O", 0.0631, 0.6039, 0.8055], ["Ti", 0.0858, 0.0049, 0.7281], ["O", 0.9011, 0.5854, 0.7024], ["O", 0.678, 0.6746, 0.6947], ["O", 0.5373, 0.8574, 0.7165], ["Ti", 0.8438, 0.0215, 0.9428], ["O", 0.4797, 0.8309, 0.7913], ["O", 0.1542, 0.3436, 0.6499], ["Y", 0.7239, 0.8326, 0.8864], ["O", 0.5341, 0.0887, 0.825], ["O", 0.0633, 0.1724, 0.8152], ["O", 0.6731, 0.8299, 0.6475], ["Ti", 0.7372, 0.955, 0.7243], ["O", 0.2569, 0.8303, 0.8314], ["Ti", 0.7083, 0.4999, 0.938], ["O", 0.3774, 0.7274, 0.959], ["O", 0.2581, 0.1035, 0.745], ["Y", 0.9825, 0.8298, 0.9349], ["O", 0.2674, 0.0819, 0.8065], ["Y", 0.482, 0.198, 0.7333], ["Y", 0.3386, 0.3417, 0.6744], ["Ti", 0.5103, 0.732, 0.8181], ["O", 0.8472, 0.8942, 0.8456], ["O", 0.6813, 0.8695, 0.9613], ["O", 0.1874, 0.6459, 0.6995], ["O", 0.3604, 0.644, 0.7484], ["Y", 0.219, 0.7053, 0.9251], ["O", 0.8536, 0.4772, 0.9195], ["Ti", 0.1874, 0.6474, 0.8403], ["O", 0.3125, 0.158, 0.6467], ["O", 0.1624, 0.1267, 0.6941], ["O", 0.3029, 0.6375, 0.6488], ["O", 0.6927, 0.9914, 0.9143], ["Ti", 0.5786, 0.4436, 0.7897], ["O", 0.8683, 0.3483, 0.8112], ["Ti", 0.8363, 0.2629, 0.7217], ["O", 0.3497, 0.1819, 0.9551], ["Y", 0.6889, 0.1505, 0.7889], ["O", 0.6626, 0.3369, 0.9597], ["O", 0.0146, 0.052, 0.7585], ["O", 0.21, 0.865, 0.6489], ["O", 0.4006, 0.4407, 0.8809], ["O", 0.0093, 0.3546, 0.7021], ["Ti", 0.7984, 0.7159, 0.8313], ["O", 0.4154, 0.9241, 0.9134], ["Ti", 0.7953, 0.805, 0.6681], ["O", 0.5044, 0.9682, 0.644], ["Ti", 0.5346, 0.8792, 0.9374], ["O", 0.8811, 0.9455, 0.7027], ["O", 0.9692, 0.9811, 0.9642], ["Ti", 0.8731, 0.4923, 0.8323], ["O", 0.4207, 0.4206, 0.7715], ["Y", 0.2055, 0.2274, 0.7796], ["O", 0.0184, 0.5316, 0.8604], ["O", 0.5088, 0.4773, 0.6477], ["Ti", 0.2383, 0.0076, 0.6732], ["Ti", 0.9984, 0.4448, 0.7788], ["O", 0.328, 0.5967, 0.8332], ["O", 0.2631, 0.8371, 0.7553], ["Ti", 0.9042, 0.5936, 0.8894], ["Y", 0.5184, 0.5795, 0.7306], ["O", 0.066, 0.7414, 0.9024], ["O", 0.6454, 0.6254, 0.8589], ["O", 0.8363, 0.3415, 0.7575], ["O", 0.5413, 0.5076, 0.9577], ["O", 0.7149, 0.8029, 0.749], ["Y", 0.9727, 0.1434, 0.6736], ["O", 0.7777, 0.555, 0.8059], ["O", 0.9276, 0.6916, 0.8488], ["O", 0.1995, 0.3489, 0.9607], ["O", 0.562, 0.8337, 0.8508], ["O", 0.8408, 0.1767, 0.6434], ["Y", 0.3874, 0.8246, 0.6776], ["Y", 0.3535, 0.3841, 0.9318], ["O", 0.8236, 0.6756, 0.6477], ["O", 0.743, 0.4378, 0.8619], ["O", 0.0144, 0.501, 0.6468], ["O", 0.5622, 0.2798, 0.7805], ["Y", 0.4999, 0.158, 0.9312], ["Ti", 0.5628, 0.4404, 0.8693], ["O", 0.1202, 0.3882, 0.765], ["O", 0.4974, 0.3814, 0.7077], ["O", 0.54, 0.0235, 0.9613]]}, "structure_after_r2scan": {"lattice_angstrom": [[9.567, 5.524, 0.0], [-9.567, 5.524, 0.0], [0.0, 0.0, 46.206]], "sites_fractional": [["Ga", 0.9957, 0.4986, 0.6062], ["Ga", 0.1669, 0.8339, 0.6084], ["Ga", 0.9947, 0.994, 0.6086], ["Ga", 0.1604, 0.332, 0.6077], ["Ga", 0.3274, 0.6602, 0.6084], ["Ga", 0.3293, 0.1652, 0.6067], ["Ga", 0.5, 0.4968, 0.609], ["Ga", 0.6652, 0.8318, 0.6074], ["Ga", 0.4942, 0.9911, 0.605], ["Ga", 0.6625, 0.3329, 0.6057], ["Ga", 0.8306, 0.6657, 0.608], ["Ga", 0.8323, 0.1655, 0.6042], ["N", 0.165, 0.667, 0.594], ["N", 0.3306, 0.9991, 0.593], ["N", 0.1599, 0.1647, 0.5942], ["N", 0.3308, 0.4961, 0.5947], ["N", 0.4952, 0.8236, 0.5933], ["N", 0.495, 0.3303, 0.5927], ["N", 0.664, 0.6642, 0.5937], ["N", 0.8314, 0.9964, 0.5927], ["N", 0.6614, 0.163, 0.5927], ["N", 0.8312, 0.5006, 0.5933], ["N", 0.9995, 0.8307, 0.5942], ["N", 0.9995, 0.3352, 0.5923], ["Ga", 0.167, 0.6674, 0.5515], ["Ga", 0.3326, 0.0, 0.551], ["Ga", 0.1652, 0.1664, 0.5516], ["Ga", 0.3334, 0.4996, 0.5519], ["Ga", 0.4996, 0.8312, 0.5511], ["Ga", 0.499, 0.3332, 0.551], ["Ga", 0.6661, 0.6661, 0.5516], ["Ga", 0.8334, 0.9988, 0.5509], ["Ga", 0.6658, 0.1664, 0.5507], ["Ga", 0.8334, 0.5008, 0.551], ["Ga", 0.0001, 0.833, 0.5517], ["Ga", 0.0008, 0.3341, 0.5505], ["N", 0.0, 0.5, 0.5372], ["N", 0.1667, 0.8333, 0.5372], ["N", 0.0, 0.0, 0.5372], ["N", 0.1667, 0.3333, 0.5372], ["N", 0.3333, 0.6667, 0.5372], ["N", 0.3333, 0.1667, 0.5372], ["N", 0.5, 0.5, 0.5372], ["N", 0.6667, 0.8333, 0.5372], ["N", 0.5, 0.0, 0.5372], ["N", 0.6667, 0.3333, 0.5372], ["N", 0.8333, 0.6667, 0.5372], ["N", 0.8333, 0.1667, 0.5372], ["Ga", 0.0, 0.5, 0.4948], ["Ga", 0.1667, 0.8333, 0.4948], ["Ga", 0.0, 0.0, 0.4948], ["Ga", 0.1667, 0.3333, 0.4948], ["Ga", 0.3333, 0.6667, 0.4948], ["Ga", 0.3333, 0.1667, 0.4948], ["Ga", 0.5, 0.5, 0.4948], ["Ga", 0.6667, 0.8333, 0.4948], ["Ga", 0.5, 0.0, 0.4948], ["Ga", 0.6667, 0.3333, 0.4948], ["Ga", 0.8333, 0.6667, 0.4948], ["Ga", 0.8333, 0.1667, 0.4948], ["N", 0.1667, 0.6667, 0.481], ["N", 0.3333, 1.0, 0.481], ["N", 0.1667, 0.1667, 0.481], ["N", 0.3333, 0.5, 0.481], ["N", 0.5, 0.8333, 0.481], ["N", 0.5, 0.3333, 0.481], ["N", 0.6667, 0.6667, 0.481], ["N", 0.8333, 1.0, 0.481], ["N", 0.6667, 0.1667, 0.481], ["N", 0.8333, 0.5, 0.481], ["N", 0.0, 0.8333, 0.481], ["N", 1.0, 0.3333, 0.481], ["Ga", 0.1667, 0.6667, 0.4386], ["Ga", 0.3333, 1.0, 0.4386], ["Ga", 0.1667, 0.1667, 0.4386], ["Ga", 0.3333, 0.5, 0.4386], ["Ga", 0.5, 0.8333, 0.4386], ["Ga", 0.5, 0.3333, 0.4386], ["Ga", 0.6667, 0.6667, 0.4386], ["Ga", 0.8333, 1.0, 0.4386], ["Ga", 0.6667, 0.1667, 0.4386], ["Ga", 0.8333, 0.5, 0.4386], ["Ga", 0.0, 0.8333, 0.4386], ["Ga", 1.0, 0.3333, 0.4386], ["N", 0.0, 0.5, 0.4247], ["N", 0.1667, 0.8333, 0.4247], ["N", 0.0, 0.0, 0.4247], ["N", 0.1667, 0.3333, 0.4247], ["N", 0.3333, 0.6667, 0.4247], ["N", 0.3333, 0.1667, 0.4247], ["N", 0.5, 0.5, 0.4247], ["N", 0.6667, 0.8333, 0.4247], ["N", 0.5, 0.0, 0.4247], ["N", 0.6667, 0.3333, 0.4247], ["N", 0.8333, 0.6667, 0.4247], ["N", 0.8333, 0.1667, 0.4247], ["Ga", 0.0, 0.5, 0.3824], ["Ga", 0.1667, 0.8333, 0.3824], ["Ga", 0.0, 0.0, 0.3824], ["Ga", 0.1667, 0.3333, 0.3824], ["Ga", 0.3333, 0.6667, 0.3824], ["Ga", 0.3333, 0.1667, 0.3824], ["Ga", 0.5, 0.5, 0.3824], ["Ga", 0.6667, 0.8333, 0.3824], ["Ga", 0.5, 0.0, 0.3824], ["Ga", 0.6667, 0.3333, 0.3824], ["Ga", 0.8333, 0.6667, 0.3824], ["Ga", 0.8333, 0.1667, 0.3824], ["N", 0.1667, 0.6667, 0.3685], ["N", 0.3333, 1.0, 0.3685], ["N", 0.1667, 0.1667, 0.3685], ["N", 0.3333, 0.5, 0.3685], ["N", 0.5, 0.8333, 0.3685], ["N", 0.5, 0.3333, 0.3685], ["N", 0.6667, 0.6667, 0.3685], ["N", 0.8333, 1.0, 0.3685], ["N", 0.6667, 0.1667, 0.3685], ["N", 0.8333, 0.5, 0.3685], ["N", 0.0, 0.8333, 0.3685], ["N", 1.0, 0.3333, 0.3685], ["H", 0.3333, 1.0, 0.3465], ["H", 0.1667, 0.1667, 0.3465], ["H", 0.3333, 0.5, 0.3465], ["H", 0.5, 0.8333, 0.3465], ["H", 0.6667, 0.6667, 0.3465], ["H", 0.6667, 0.1667, 0.3465], ["H", 0.8333, 0.5, 0.3465], ["H", 0.0, 0.8333, 0.3465], ["H", 1.0, 0.3333, 0.3465], ["Ga", 0.0024, 0.5014, 0.0072], ["Ga", 0.1677, 0.8342, 0.9976], ["Ga", 0.0002, 0.0022, 0.0023], ["Ga", 0.1724, 0.3367, 0.9989], ["Ga", 0.3427, 0.6739, 0.9982], ["Ga", 0.3337, 0.17, 0.9963], ["Ga", 0.5065, 0.5037, 0.9976], ["Ga", 0.6709, 0.8387, 0.0013], ["Ga", 0.5053, 0.0038, 0.0008], ["Ga", 0.6652, 0.3324, 0.9996], ["Ga", 0.8353, 0.6689, 0.0015], ["Ga", 0.8375, 0.1699, 0.9998], ["N", 0.172, 0.6691, 0.013], ["N", 0.3345, 0.0024, 0.012], ["N", 0.1703, 0.1683, 0.0135], ["N", 0.3414, 0.5075, 0.0127], ["N", 0.5037, 0.8375, 0.0146], ["N", 0.4997, 0.3345, 0.0131], ["N", 0.6689, 0.6701, 0.0138], ["N", 0.8347, 0.0043, 0.0156], ["N", 0.6721, 0.1715, 0.014], ["N", 0.8335, 0.4992, 0.0143], ["N", 0.0034, 0.8338, 0.0142], ["N", 0.0047, 0.3356, 0.0142], ["Ga", 0.1699, 0.6694, 0.0563], ["Ga", 0.3332, 0.0012, 0.0549], ["Ga", 0.1683, 0.1672, 0.0556], ["Ga", 0.3353, 0.5016, 0.055], ["Ga", 0.5004, 0.8338, 0.0563], ["Ga", 0.4988, 0.3332, 0.0553], ["Ga", 0.6657, 0.6666, 0.056], ["Ga", 0.8331, 0.0003, 0.0568], ["Ga", 0.6676, 0.1674, 0.056], ["Ga", 0.8313, 0.4993, 0.057], ["Ga", 0.0009, 0.8336, 0.0561], ["Ga", 0.0007, 0.3315, 0.0567], ["N", 0.0, 0.5, 0.0701], ["N", 0.1667, 0.8333, 0.0701], ["N", 0.0, 0.0, 0.0701], ["N", 0.1667, 0.3333, 0.0701], ["N", 0.3333, 0.6667, 0.0701], ["N", 0.3333, 0.1667, 0.0701], ["N", 0.5, 0.5, 0.0701], ["N", 0.6667, 0.8333, 0.0701], ["N", 0.5, 0.0, 0.0701], ["N", 0.6667, 0.3333, 0.0701], ["N", 0.8333, 0.6667, 0.0701], ["N", 0.8333, 0.1667, 0.0701], ["Ga", 0.0, 0.5, 0.1124], ["Ga", 0.1667, 0.8333, 0.1124], ["Ga", 0.0, 0.0, 0.1124], ["Ga", 0.1667, 0.3333, 0.1124], ["Ga", 0.3333, 0.6667, 0.1124], ["Ga", 0.3333, 0.1667, 0.1124], ["Ga", 0.5, 0.5, 0.1124], ["Ga", 0.6667, 0.8333, 0.1124], ["Ga", 0.5, 0.0, 0.1124], ["Ga", 0.6667, 0.3333, 0.1124], ["Ga", 0.8333, 0.6667, 0.1124], ["Ga", 0.8333, 0.1667, 0.1124], ["N", 0.1667, 0.6667, 0.1263], ["N", 0.3333, 1.0, 0.1263], ["N", 0.1667, 0.1667, 0.1263], ["N", 0.3333, 0.5, 0.1263], ["N", 0.5, 0.8333, 0.1263], ["N", 0.5, 0.3333, 0.1263], ["N", 0.6667, 0.6667, 0.1263], ["N", 0.8333, 1.0, 0.1263], ["N", 0.6667, 0.1667, 0.1263], ["N", 0.8333, 0.5, 0.1263], ["N", 0.0, 0.8333, 0.1263], ["N", 1.0, 0.3333, 0.1263], ["Ga", 0.1667, 0.6667, 0.1686], ["Ga", 0.3333, 1.0, 0.1686], ["Ga", 0.1667, 0.1667, 0.1686], ["Ga", 0.3333, 0.5, 0.1686], ["Ga", 0.5, 0.8333, 0.1686], ["Ga", 0.5, 0.3333, 0.1686], ["Ga", 0.6667, 0.6667, 0.1686], ["Ga", 0.8333, 1.0, 0.1686], ["Ga", 0.6667, 0.1667, 0.1686], ["Ga", 0.8333, 0.5, 0.1686], ["Ga", 0.0, 0.8333, 0.1686], ["Ga", 1.0, 0.3333, 0.1686], ["N", 0.0, 0.5, 0.1825], ["N", 0.1667, 0.8333, 0.1825], ["N", 0.0, 0.0, 0.1825], ["N", 0.1667, 0.3333, 0.1825], ["N", 0.3333, 0.6667, 0.1825], ["N", 0.3333, 0.1667, 0.1825], ["N", 0.5, 0.5, 0.1825], ["N", 0.6667, 0.8333, 0.1825], ["N", 0.5, 0.0, 0.1825], ["N", 0.6667, 0.3333, 0.1825], ["N", 0.8333, 0.6667, 0.1825], ["N", 0.8333, 0.1667, 0.1825], ["Ga", 0.0, 0.5, 0.2248], ["Ga", 0.1667, 0.8333, 0.2248], ["Ga", 0.0, 0.0, 0.2248], ["Ga", 0.1667, 0.3333, 0.2248], ["Ga", 0.3333, 0.6667, 0.2248], ["Ga", 0.3333, 0.1667, 0.2248], ["Ga", 0.5, 0.5, 0.2248], ["Ga", 0.6667, 0.8333, 0.2248], ["Ga", 0.5, 0.0, 0.2248], ["Ga", 0.6667, 0.3333, 0.2248], ["Ga", 0.8333, 0.6667, 0.2248], ["Ga", 0.8333, 0.1667, 0.2248], ["N", 0.1667, 0.6667, 0.2387], ["N", 0.3333, 1.0, 0.2387], ["N", 0.1667, 0.1667, 0.2387], ["N", 0.3333, 0.5, 0.2387], ["N", 0.5, 0.8333, 0.2387], ["N", 0.5, 0.3333, 0.2387], ["N", 0.6667, 0.6667, 0.2387], ["N", 0.8333, 1.0, 0.2387], ["N", 0.6667, 0.1667, 0.2387], ["N", 0.8333, 0.5, 0.2387], ["N", 0.0, 0.8333, 0.2387], ["N", 1.0, 0.3333, 0.2387], ["H", 0.3333, 1.0, 0.2608], ["H", 0.1667, 0.1667, 0.2608], ["H", 0.3333, 0.5, 0.2608], ["H", 0.5, 0.8333, 0.2608], ["H", 0.6667, 0.6667, 0.2608], ["H", 0.6667, 0.1667, 0.2608], ["H", 0.8333, 0.5, 0.2608], ["H", 0.0, 0.8333, 0.2608], ["H", 1.0, 0.3333, 0.2608], ["Y", 0.6818, 0.4821, 0.6786], ["O", 0.5104, 0.0396, 0.7531], ["O", 0.549, 0.3685, 0.909], ["O", 0.6643, 0.3345, 0.645], ["Y", 0.6503, 0.1528, 0.6638], ["O", 0.7737, 0.0917, 0.7467], ["O", 0.3828, 0.1142, 0.8684], ["O", 0.8642, 0.1717, 0.9607], ["O", 0.6239, 0.6782, 0.8025], ["O", 0.7787, 0.6527, 0.9067], ["O", 0.1415, 0.8052, 0.9586], ["Ti", 0.1298, 0.4966, 0.6687], ["O", 0.8238, 0.6445, 0.9622], ["O", 0.2403, 0.5138, 0.912], ["Y", 0.4209, 0.9305, 0.8638], ["O", 0.909, 0.8315, 0.7991], ["Ti", 0.0326, 0.6923, 0.7205], ["O", 0.4895, 0.3574, 0.8308], ["Ti", 0.1839, 0.5155, 0.732], ["O", 0.2716, 0.7052, 0.8764], ["O", 0.6791, 0.2761, 0.7055], ["O", 0.9014, 0.9542, 0.9113], ["O", 0.9665, 0.7853, 0.749], ["Ti", 0.9025, 0.0062, 0.8109], ["O", 0.0476, 0.5661, 0.7484], ["Ti", 0.3593, 0.5918, 0.884], ["O", 0.7559, 0.0186, 0.8045], ["O", 0.982, 0.9742, 0.6487], ["O", 0.0938, 0.8689, 0.7019], ["O", 0.6708, 0.5521, 0.7556], ["Ti", 0.7882, 0.7302, 0.7663], ["O", 0.3711, 0.0366, 0.6914], ["Ti", 0.4045, 0.1578, 0.8306], ["O", 0.7631, 0.0968, 0.6951], ["Y", 0.1314, 0.8486, 0.793], ["Ti", 0.4127, 0.8488, 0.7539], ["O", 0.4993, 0.7195, 0.9071], ["O", 0.2775, 0.4681, 0.7045], ["O", 0.0466, 0.5958, 0.8058], ["Ti", 0.0669, 0.9971, 0.7293], ["O", 0.8833, 0.5796, 0.7036], ["O", 0.6679, 0.6711, 0.6945], ["O", 0.5168, 0.8578, 0.715], ["Ti", 0.836, 0.0167, 0.9425], ["O", 0.4685, 0.8308, 0.7906], ["O", 0.1458, 0.3409, 0.6497], ["Y", 0.713, 0.83, 0.8859], ["O", 0.5164, 0.0845, 0.8251], ["O", 0.0502, 0.1712, 0.8157], ["O", 0.6856, 0.839, 0.6475], ["Ti", 0.7149, 0.9475, 0.7226], ["O", 0.2422, 0.8231, 0.8313], ["Ti", 0.6985, 0.4972, 0.9379], ["O", 0.3708, 0.7257, 0.9592], ["O", 0.2389, 0.0944, 0.7462], ["Y", 0.9721, 0.8231, 0.9343], ["O", 0.2484, 0.0739, 0.807], ["Y", 0.4611, 0.1883, 0.7319], ["Y", 0.3273, 0.3385, 0.6744], ["Ti", 0.4986, 0.7306, 0.8174], ["O", 0.8357, 0.8905, 0.8453], ["O", 0.6745, 0.8661, 0.9613], ["O", 0.1693, 0.6397, 0.6998], ["O", 0.3455, 0.6399, 0.7477], ["Y", 0.2131, 0.705, 0.9251], ["O", 0.8406, 0.4684, 0.9195], ["Ti", 0.1745, 0.6406, 0.8401], ["O", 0.2991, 0.1569, 0.6464], ["O", 0.1501, 0.1271, 0.6955], ["O", 0.2928, 0.6369, 0.6491], ["O", 0.6851, 0.987, 0.9146], ["Ti", 0.5647, 0.4357, 0.7893], ["O", 0.8515, 0.3398, 0.8112], ["Ti", 0.821, 0.256, 0.7213], ["O", 0.3446, 0.1795, 0.9557], ["Y", 0.6694, 0.1422, 0.7885], ["O", 0.6544, 0.333, 0.9597], ["O", 0.996, 0.0455, 0.76], ["O", 0.196, 0.8611, 0.6486], ["O", 0.3899, 0.437, 0.881], ["O", 0.9955, 0.3495, 0.7022], ["Ti", 0.7876, 0.7114, 0.8312], ["O", 0.4078, 0.9212, 0.9134], ["Ti", 0.7944, 0.801, 0.6691], ["O", 0.4943, 0.9644, 0.6443], ["Ti", 0.5273, 0.8765, 0.9376], ["O", 0.8696, 0.9414, 0.703], ["O", 0.9629, 0.9768, 0.9638], ["Ti", 0.8589, 0.4841, 0.8322], ["O", 0.4065, 0.4162, 0.7716], ["Y", 0.1911, 0.2233, 0.7801], ["O", 0.0046, 0.5231, 0.8605], ["O", 0.5, 0.4745, 0.648], ["Ti", 0.2092, 0.0032, 0.6722], ["Ti", 0.9827, 0.4372, 0.7786], ["O", 0.316, 0.5948, 0.8318], ["O", 0.2428, 0.8271, 0.7555], ["Ti", 0.8935, 0.5832, 0.8893], ["Y", 0.5028, 0.5727, 0.7303], ["O", 0.0547, 0.732, 0.9025], ["O", 0.6351, 0.6211, 0.8589], ["O", 0.8214, 0.3311, 0.7575], ["O", 0.533, 0.5031, 0.9577], ["O", 0.6908, 0.7974, 0.7481], ["Y", 0.9641, 0.1394, 0.6737], ["O", 0.7595, 0.5454, 0.8069], ["O", 0.9159, 0.6854, 0.8486], ["O", 0.194, 0.3475, 0.961], ["O", 0.5493, 0.83, 0.8504], ["O", 0.8354, 0.1724, 0.6431], ["Y", 0.3603, 0.8272, 0.6774], ["Y", 0.3438, 0.3775, 0.9317], ["O", 0.8195, 0.6708, 0.6482], ["O", 0.7299, 0.4311, 0.8624], ["O", 0.0044, 0.497, 0.6465], ["O", 0.5492, 0.2761, 0.7786], ["Y", 0.4932, 0.1552, 0.9312], ["Ti", 0.5519, 0.4355, 0.8693], ["O", 0.1064, 0.3834, 0.7649], ["O", 0.4855, 0.3787, 0.7077], ["O", 0.5327, 0.0206, 0.9613]]}, "definitions": "The barrier for holes is the channel's valence edge less the insulator's, and that for electrons is the insulator's conduction edge less the channel's. By our own rule, the glass's valence edge passes over one filled level for every 20 anions, which in oxides usually puts it 0.2 to 0.7 eV under the highest, and with nitrogen can put it further. Its conduction edge passes over up to as many empty levels that are spread over fewer than ten atoms.", "run_times": ["r²SCAN and HSE06 on the channel's crystal (4 atoms): 11 s on 16 vCPUs (Intel Xeon).", "melt, quench and vibrations of the glass with PET-MAD, 6 runs (98 atoms): 1,936 to 2,183 s each on 4 vCPUs (AMD EPYC).", "r²SCAN relaxation of the glass in the DFT code, 6 runs (98 atoms): 217 to 572 s each on 16 vCPUs (AMD EPYC, Intel Xeon).", "levels of the glass in the DFT code, once with HSE06 and twice with dielectric-dependent PBE0, 6 runs (98 atoms): 278 to 451 s each on 16 vCPUs (AMD EPYC).", "melt and quench of the insulator on the channel with PET-MAD, 10 runs (289 atoms): 900 to 3,690 s each on 16 vCPUs (AMD EPYC, Intel Xeon).", "r²SCAN relaxation of the stack in the DFT code, 10 runs (379 atoms): 328 to 873 s each on 16 vCPUs (AMD EPYC, Intel Xeon)."]}